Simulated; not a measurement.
{"formula": "V3OF5", "space_group": "C2/m", "property": "Bader charges", "method": {"name": "r²SCAN+U (U = 1 eV on V), with Bader's analysis of the density", "program": "our DFT code", "known_error": "In our tests on over 100 crystals, our DFT code's and VASP's mean charges of an element differed by 0.01 e in the median, and by about 0.3 e at most, in perchlorates, where our DFT code's match a calculation with all the electrons."}, "notes": ["Sites are numbered by element in the order of the structure's list, and are given only where an element's atoms differ by 0.05 e or more.", "A Bader charge is not an oxidation state: in a salt it's usually smaller, and in an alloy it also counts how the atoms share the space.", "Our own script averages the atoms' charges, and gives any maximum of the density on a bond between two like atoms of a non-metal or metalloid to those atoms.", "The remaining notes are on the crystal's structure and ground state.", "In our tests on five chlorides and bromides, the gap in r²SCAN with a U was up to 1.5 eV too narrow. We have tested no fluoride, whose gap may be several eV too narrow.", "r²SCAN+U can choose the wrong magnetic order, or give one to a crystal that really has none."], "values": {"mean_charges_e": {"V": 1.75, "O": -1.24, "F": -0.8}, "charges_of_unlike_sites_e": {"V1": 1.83, "V2": 1.81, "V3": 1.8, "V4": 1.64}, "mean_basin_volumes_Å3": {"V": 9.6, "O": 14.2, "F": 12.8}}, "structure": {"cell": {"a": 9.179, "b": 6.804, "c": 7.313, "beta": 110.74}, "sites": [["V", "2a", 0, 0, 0], ["V", "2c", 0, 0, 0.5], ["V", "4i", 0.3153, 0, 0.3382], ["V", "4i", 0.3353, 0, 0.8309], ["O", "4i", 0.0964, 0, 0.2937], ["F", "4g", 0, 0.3013, 0], ["F", "4i", 0.2324, 0, 0.0368], ["F", "4i", 0.4457, 0, 0.6336], ["F", "8j", 0.1681, 0.1999, 0.663]], "relaxed_in": "r²SCAN+U (U = 1 eV on V)", "starting_structure": "a calculated one from the Alexandria database"}, "ground_state": {"method": "r²SCAN+U", "program": "our DFT code", "energy_above_hull_meV_per_atom": 31, "magnetic_order": "antiferromagnetic"}, "run_times": {"this_property": ["Our DFT code, r²SCAN+U single point with Bader charges (36 atoms, 120 k-points, spin-polarised): 2.9 min on 16 vCPUs (AMD EPYC)."]}}